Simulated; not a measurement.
{"formula": "Rb2Cd5As4", "space_group": "Cmcm", "property": "refractive index and optical absorption", "method": {"name": "r²SCAN+rVV10 by independent particles, moved to HSE06's gap, without excitons, local fields, phonons or spin–orbit coupling", "program": "dft", "known_error": "In our tests on 54 crystals with direct gaps over 1.2 eV, it missed the refractive index measured below the gap by 3% on average, while Abbe numbers were about a quarter too high, and absorption near the edge was often only half the measured."}, "caution": "Some of these results are doubtful; see the notes after them.", "values": {"refractive_index_at_long_wavelengths": 3.63, "electronic_permittivity": 13.2, "refractive_index_at_589_nm": 3.87, "refractive_index_at_589_nm_by_polarisation": {"along a": 3.87, "along b": 4.01, "along c": 3.74}, "birefringence_at_long_wavelengths": 0.035, "birefringence_at_589_nm": 0.269, "abbe_number": null, "onset_of_direct_absorption_at_1_per_μm_eV": 0.51, "onset_above_band_gap_eV": 0.11, "onset_of_direct_absorption_at_10_per_μm_eV": 1.59, "direct_absorption_at_589_nm_per_μm": 30, "efficiency_of_an_ideal_solar_cell_0.5_μm_thick_by_direct_absorption_percent": 9.3}, "structure": {"cell": {"a": 12.423, "b": 7.576, "c": 12.486}, "sites": [["Rb", "8e", 0.2093, 0, 0], ["Cd", "4c", 0, 0.0064, 0.25], ["Cd", "8f", 0, 0.3495, 0.6059], ["Cd", "8g", 0.1469, 0.3809, 0.25], ["As", "8f", 0, 0.2736, 0.0992], ["As", "8g", 0.1568, 0.7519, 0.25]], "relaxed_in": "r²SCAN+rVV10", "starting_structure": "a measured one from the Crystallography Open Database"}, "ground_state": {"method": "r²SCAN+rVV10", "program": "dft", "energy_above_hull_meV_per_atom": 0, "magnetic_order": "none"}, "notes_on_the_results": {"notes": ["Every transition is moved up by 0.21 eV, which makes the least direct gap 0.40 eV, as in HSE06. That is also its band gap.", "The transition across r²SCAN+rVV10's least direct gap, at Γ, is allowed: its Kane energy 2|p|²/m is 3.09 eV, as a mean over polarisations (9.3 along a, 0.00 along b and 0.00 along c). Another strong transition lies only 0.07 eV higher, and isn't counted.", "Some polarisation reaches 1 per μm at 0.44 eV, and at 0.56 eV all of them do, a spread of 0.11 eV. By axis, it is first reached at 0.44 eV along a, 0.53 eV along b and 0.56 eV along c.", "Up to 7 eV, the mean ε₂, smoothed by 0.1 eV, has a peak of 15 at 3.5 eV.", "Light of 589 nm lies above the direct gap, so the index there is the real part of a complex one, which we haven't tested and which can change fast with the wavelength. The mean index doesn't rise from 656 nm to 486, where it is 4.09 and 3.44, so it has no Abbe number.", "Sunlight (AM1.5G) offers 66.9 mA/cm² above the band gap of 0.40 eV, of which a film 500 nm thick on a mirror, with no reflection at its front, absorbs 64.2. With only the radiative loss of a perfect absorber with that gap, a film's efficiency would be 9.3%. That is as uncertain as the absorption near the edge.", "The shift exceeds the gap that it corrects, so the strength of the absorption near the edge is uncertain.", "Spin–orbit coupling, which is left out, narrows the least direct gap by 0.08 eV, and may move the onsets by as much.", "The onsets share the error of HSE06's gap. In our tests on 27 semiconductors to which it gave under 1 eV, HSE06 missed the measured gap by 0.2 eV on average.", "The remaining notes are on the crystal's structure and ground state.", "In r²SCAN+rVV10, a gap as narrow as this crystal's is often half the real one, or less."]}, "run_times": {"this_property": ["HSE06 single point with band energies, 2 runs (22 atoms, 32 k-points): 53 s (bands at 1 k-point) and 69 s (bands at 4 k-points) on 32 vCPUs (Intel Xeon).", "r²SCAN+rVV10 single point with independent-particle optics (22 atoms, 75 k-points, 284 bands, k·p interpolation between the k-points): 89 s on 16 vCPUs (Intel Xeon).", "r²SCAN+rVV10 single point with independent-particle optics (22 atoms, 75 k-points, 1 k-point for the optics, 28 empty bands): 42 s on 16 vCPUs (Intel Xeon).", "Together these used 1.7 vCPU-hours."]}}